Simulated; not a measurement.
{"formula": "Pd15Sn4Sb", "space_group": "P4/mmm", "property": "optical response and colour of a metal", "method": {"name": "r²SCAN", "program": "dft", "known_error": "In our tests on 21 metals, its reflectance near 633 nm missed the measured one by 4 percentage points in the median, but by 19 to 28 in copper, TiN and AuAl₂, and in an earlier test by 38 in VN."}, "notes": ["The spectrum is that of independent particles, without local fields or spin–orbit coupling. The free electrons' damping isn't calculated, but taken as 0.1 eV. The transitions between bands are smeared by 0.1 eV, and their lifetimes, which would smooth peaks and dips, are left out.", "A reflectance is a flat surface's at normal incidence, and the colour is that of its mirror reflection in daylight. They and ε are means over polarisations. The film is free-standing and has that mean ε, and the sunlight is AM1.5G. The sphere is far smaller than the wavelength, and a value for a range is a mean over photon energy.", "The lowest plasmon is taken as the first energy at which ε₁ rises through zero with an ε₂ under 2, or under 5 if that zero is sharp. The strongest peak of energy loss can lie far higher. Over 8 eV ε₁ often grazes zero, so the plasmon can be many eV wide, and another zero could have counted. Its energy hasn't been tested against measurement."], "values": {"unscreened_plasma_energy_of_free_electrons_eV": 2.33, "least_unscreened_plasma_energy_over_polarisations_eV": 1.91, "polarisation_of_plasmon_and_onset": "across c", "lowest_plasmon_eV": 21.23, "interband_onset_eV": null, "reflectance_percent": {"450 nm": 64, "550 nm": 68, "633 nm": 67, "650 nm": 67}, "permittivity_at_633_nm": {"ε1": -10, "ε2": 35}, "interband_ε2": {"0.5 eV": 35, "0.75 eV": 37, "1 eV": 45, "1.25 eV": 61, "1.5 eV": 49, "2 eV": 33, "3 eV": 12, "5 eV": 6.2}, "plasmonic_quality_−ε1/ε2_at_633_nm": 0.29, "colour_CIELAB": {"L*": 86, "a*": 0, "b*": 3, "C*": 3}, "sunlight_absorbed_by_an_opaque_piece_percent": 35, "daylight_through_a_10_nm_film_percent": 15, "width_of_hyperbolic_range_eV": 0.0, "absorption_of_a_small_sphere_in_water_um2_per_um3": {"400 to 700 nm": 13, "700 to 1350 nm": 2.6}, "mean_interband_ε2_from_800_to_2500_nm": 47}, "structure": {"cell": {"a": 4.005, "c": 20.022}, "sites": [["Pd", "1a", 0, 0, 0], ["Pd", "2e", 0, 0.5, 0.5], ["Pd", "2g", 0, 0, 0.1993], ["Pd", "2g", 0, 0, 0.3998], ["Pd", "4i", 0, 0.5, 0.1], ["Pd", "4i", 0, 0.5, 0.3], ["Sn", "2h", 0.5, 0.5, 0.202], ["Sn", "2h", 0.5, 0.5, 0.4006], ["Sb", "1c", 0.5, 0.5, 0]], "relaxed_in": "r²SCAN", "starting_structure": "a calculated one from the Alexandria database"}, "ground_state": {"method": "r²SCAN", "program": "dft", "energy_above_hull_meV_per_atom": 7, "magnetic_order": "none"}, "notes_on_the_results": {"notes": ["The free electrons' plasma energy is 2.33 eV (2.5 across c and 1.9 along c). The plasmon is given for light polarised across c, where the crystal conducts best. That polarisation's ε₁ first rises through zero at 0.33 eV, but with an ε₂ of 59 that is too damped to count as a plasmon. The lowest zero that is sharp, or has little loss, is the plasmon at 21.23 eV.", "Up to 8 eV, the mean ε₂ of the transitions between bands has a local peak of 61 at 1.2 eV. For light polarised across c, the ε₂ of the transitions between bands is already over 1 at 0.3 eV, the lowest energy that is looked at, so no onset is given. A clear window, in which it stays under 1 just above the plasmon, is looked for only where the plasmon lies under 5 eV.", "The absorption of a small sphere of it in water has no strong, clear peak between 0.5 and 5 eV, but rises to 68 μm² per μm³ by 5 eV. The sphere's plasmon needs ε₁ near −3.5 and a small ε₂.", "From 1.53 eV to 1.63 eV, ε₁ is negative for one polarisation and positive for another. But to count as hyperbolic it has to be larger in size than ε₂ in both, and no such range is 0.05 eV wide. Within that stretch it comes nearest at 1.58 eV, where ε is −1.3 + 46i across c and 1.3 + 45i along c."]}, "run_times": {"this_property": ["r²SCAN single point with independent-particle optics (20 atoms, 256 k-points, 128-point k-mesh for the optics, 346 bands, k·p interpolation between the k-points): 1.9 min on 16 vCPUs (AMD EPYC)."]}}